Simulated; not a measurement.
{"formula": "WRh6Zn5", "space_group": "Cmmm", "property": "optical response and colour of a metal", "method": {"name": "r²SCAN", "program": "dft", "known_error": "In our tests on 21 metals, its reflectance near 633 nm missed the measured one by 4 percentage points in the median, but by 19 to 28 in copper, TiN and AuAl₂, and in an earlier test by 38 in VN."}, "notes": ["The spectrum is that of independent particles, without local fields or spin–orbit coupling. The free electrons' damping isn't calculated, but taken as 0.1 eV. The transitions between bands are smeared by 0.1 eV, and their lifetimes, which would smooth peaks and dips, are left out.", "A reflectance is a flat surface's at normal incidence, and the colour is that of its mirror reflection in daylight. They and ε are means over polarisations. The film is free-standing and has that mean ε, and the sunlight is AM1.5G. The sphere is far smaller than the wavelength, and a value for a range is a mean over photon energy. The dip is the lowest clear local minimum from 390 to 750 nm, and its place is only rough.", "The lowest plasmon is taken as the first energy at which ε₁ rises through zero with an ε₂ under 2, or under 5 if that zero is sharp. The strongest peak of energy loss can lie far higher. Over 8 eV ε₁ often grazes zero, so the plasmon can be many eV wide, and another zero could have counted. Its energy hasn't been tested against measurement."], "structure": {"cell": {"a": 4.265, "b": 12.739, "c": 6.002}, "sites": [["W", "2a", 0, 0, 0], ["Rh", "4l", 0, 0.5, 0.2483], ["Rh", "8n", 0, 0.1641, 0.2504], ["Zn", "2d", 0, 0, 0.5], ["Zn", "4i", 0, 0.3305, 0], ["Zn", "4j", 0, 0.333, 0.5]], "relaxed_in": "r²SCAN", "starting_structure": "a guess, made by putting other elements into another crystal's structure, and relaxing or resizing it with learned potentials"}, "values": {"unscreened_plasma_energy_of_free_electrons_eV": 3.44, "least_unscreened_plasma_energy_over_polarisations_eV": 3.13, "polarisation_of_plasmon_and_onset": "along a", "lowest_plasmon_eV": 14.35, "interband_onset_eV": null, "reflectance_percent": {"450 nm": 56, "550 nm": 56, "633 nm": 54, "650 nm": 54}, "permittivity_at_633_nm": {"ε1": 8.5, "ε2": 26}, "dip_in_reflectance": {"wavelength_nm": 740, "reflectance_percent": 53}, "interband_ε2": {"0.5 eV": 48, "0.75 eV": 37, "1 eV": 34, "1.25 eV": 28, "1.5 eV": 25, "2 eV": 26, "3 eV": 20, "5 eV": 7.1}, "colour_CIELAB": {"L*": 80, "a*": -1, "b*": -1, "C*": 1}, "sunlight_absorbed_by_an_opaque_piece_percent": 43, "daylight_through_a_10_nm_film_percent": 16, "width_of_hyperbolic_range_eV": 0.0, "absorption_of_a_small_sphere_in_water_um2_per_um3": {"400 to 700 nm": 10, "700 to 1350 nm": 4.4}, "mean_interband_ε2_from_800_to_2500_nm": 33}, "ground_state": {"method": "r²SCAN", "program": "dft", "energy_above_hull_meV_per_atom": 0, "magnetic_order": "none"}, "notes_on_the_results": {"notes": ["The free electrons' plasma energy is 3.44 eV (3.8 along a, 3.1 along b and 3.3 along c). The plasmon is given for light polarised along a, where the crystal conducts best. That polarisation's ε₁ first rises through zero at 0.76 eV, but with an ε₂ of 37 that is too damped to count as a plasmon. The lowest zero that is sharp, or has little loss, is the plasmon at 14.35 eV.", "For light polarised along a, the ε₂ of the transitions between bands is already over 1 at 0.3 eV, the lowest energy that is looked at, so no onset is given. A clear window, in which it stays under 1 just above the plasmon, is looked for only where the plasmon lies under 5 eV.", "The absorption of a small sphere of it in water has no strong, clear peak between 0.5 and 5 eV, but rises to 71 μm² per μm³ by 5 eV. The sphere's plasmon needs ε₁ near −3.5 and a small ε₂.", "From 7.39 eV to 7.94 eV, ε₁ is negative for one polarisation and positive for another, and that is the widest of several such stretches. But to count as hyperbolic it has to be larger in size than ε₂ in both, and no such range is 0.05 eV wide. Within that stretch it comes nearest at 7.59 eV, where ε is 0.30 + 4.5i along a, −0.28 + 4.3i along b and 0.28 + 4.0i along c."]}, "run_times": {"this_property": ["r²SCAN single point with independent-particle optics (12 atoms, 420 k-points, 176 bands, k·p interpolation between the k-points): 3.2 min on 4 vCPUs (AMD EPYC)."]}}